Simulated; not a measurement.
{"formula": "Ce2Rh2Ga", "space_group": "P-1", "property": "relaxed structure and formation energy", "method": {"name": "r²SCAN", "program": "dft", "known_error": "On alloys and other crystals with few anions or none in our tests, it missed measured formation enthalpies by 0.05 eV per atom and volumes by 1.5% on average."}, "notes": ["The hull is built from a list of measured and predicted phases of these elements, in the same method. Most of those were relaxed by a learned potential and then loosely by DFT, which in a few left the potential's cell as it was.", "In our tests the cohesive energies of 22 transition metals missed by 0.4 eV per atom on average, and a compound carries its elements' errors in proportion.", "The states at the Fermi level are averaged over about 0.1 eV.", "A label such as Ce1 counts that element's sites, in the structure's order.", "The crystal's structure is within 0.1 Å of space group C2/m.", "The formation energy is relative to fcc Ce, fcc Rh and α-Ga.", "r²SCAN leaves the 4f electron of trivalent Ce at the Fermi level, which can make an insulator a metal. A partly filled 4f shell has several states in r²SCAN, and a calculation can end in one that is up to 0.1 eV per atom above the lowest.", "r²SCAN can give a metal moments that are too large, or that the real one lacks, and can choose the wrong order.", "The moment on Ce is the spin alone, without the orbital moment, which opposes the spin and is usually larger."], "caution": "Some of these results are doubtful; see the notes after them.", "structure": {"cell": {"a": 5.369, "b": 5.387, "c": 7.823, "alpha": 87.48, "beta": 87.24, "gamma": 64.85}, "sites": [["Ce", "2i", 0.1547, 0.1518, 0.5822], ["Ce", "2i", 0.3367, 0.3399, 0.1313], ["Rh", "2i", 0.146, 0.638, 0.7731], ["Rh", "2i", 0.3636, 0.8481, 0.2259], ["Ga", "1a", 0, 0, 0], ["Ga", "1h", 0.5, 0.5, 0.5]], "relaxed_in": "r²SCAN", "before_relaxation": {"source": "a calculated one from the Open Quantum Materials Database", "space_group": "Cmce", "cell": {"a": 5.981, "b": 9.98, "c": 7.516}, "sites": [["Ce", "8f", 0, 0.1615, 0.4029], ["Rh", "8e", 0.25, 0.4058, 0.25], ["Ga", "4a", 0, 0, 0]]}}, "values": {"formation_energy_eV_per_atom": -0.829, "energy_above_hull_meV_per_atom": 26, "cohesive_energy_eV_per_atom": 5.16, "band_gap_eV": 0.0, "states_at_fermi_level_per_eV_per_atom": 1.05, "unenhanced_sommerfeld_coefficient_mJ_per_K2_per_mol_of_atoms": 2.48, "density_g_per_cm3": 9.02, "volume_Å3_per_atom": 20.45, "magnetic_order": "antiferromagnetic", "kind_of_order_is_decided_in_this_method": false, "net_moment_μB_per_formula_unit": 0.0, "dimensions_of_bonding": 3, "is_polar": false, "nearest_neighbours_Å": {"Rh–Ga": 2.54, "Ce–Rh": 2.62}, "neighbours": {"Ce1": "6 Rh (2 at 3.05, 2 at 3.10 and 2 at 3.20 Å), 6 Ce (1 at 3.13 and 5 at 3.56 to 3.82 Å) and 4 Ga at 3.18 to 3.48 Å", "Ce2": "6 Rh at 2.62 to 3.16 Å, 4 Ga (1 at 3.29, 1 at 3.31 and 2 at 3.37 Å) and 6 Ce at 3.49 to 3.95 Å", "Rh1": "2 Ga at 2.54 and 2.70 Å, 6 Ce (1 at 2.62 and 5 at 2.96 to 3.20 Å) and 2 Rh at 2.82 and 2.95 Å", "Rh2": "2 Ga at 2.54 and 2.70 Å, 6 Ce at 2.67 to 3.20 Å and 2 Rh at 2.82 and 2.95 Å", "Ga1": "4 Rh at 2.54 Å and 8 Ce (2 at 3.29, 4 at 3.37 and 2 at 3.48 Å)", "Ga2": "4 Rh at 2.70 Å and 8 Ce at 3.18 to 3.31 Å [icosahedron]"}, "lowest_mixture_of_other_formulas": [{"formula": "CeRhGa", "space_group": "Pnma", "share_of_atoms": 0.6, "formation_energy_eV_per_atom": -0.895, "structure_is_from": "our own calculations"}, {"formula": "CeRh", "space_group": "Cmcm", "share_of_atoms": 0.4, "formation_energy_eV_per_atom": -0.794, "structure_is_from": "the Materials Project"}], "energy_above_that_mixture_meV_per_atom": 26}, "notes_on_the_results": {"notes": ["DFT reaches this structure both by itself and after a learned potential has taken the relaxation's first steps. No distortion of lower symmetry was looked for, except any that an order of spins or orbitals brings, so the crystal may be unstable against one.", "The crystal's relaxation began in space group Cmce with 10 atoms in the primitive cell, and didn't keep that symmetry.", "Another structure of this formula, one from Alexandria in space group Immm, lies 5 meV per atom below the crystal, which counts as a tie, and has nearly the same volume.", "The magnetic order is undecided, since the lowest states are too close to rank with confidence."]}, "run_times": {"relaxation_and_ground_state": ["r²SCAN single point, 12 runs (10 atoms): from 65 s (48 k-points, spin-polarised) to 10 min (240 k-points, spin-polarised, light settings) on 4 vCPUs (AMD EPYC), summing to 57 min.", "r²SCAN single point, 24 runs (spin-polarised): from 66 s (10 atoms, 256 k-points, light settings) to 18 min (20 atoms, 128 k-points, light settings) on 16 vCPUs (AMD EPYC), summing to 1.9 h.", "r²SCAN single point, 2 runs (20 atoms, spin-polarised): 8.1 min (128 k-points, light settings) and 15 min (256 k-points) on 32 vCPUs (AMD EPYC).", "r²SCAN relaxation, with its SCF unconverged, 2 runs (spin-polarised): 2.1 min (10 atoms, 180 k-points) and 4.6 min (20 atoms, 96 k-points) on 16 vCPUs (AMD EPYC).", "r²SCAN relaxation, 11 runs (spin-polarised): from 64 s (10 atoms, 96 k-points, 2 steps) to 2.6 h (20 atoms, 256 k-points, 10 steps) on 16 vCPUs, summing to 4.1 h.", "r²SCAN relaxation (20 atoms, 96 k-points, spin-polarised, 20 steps): 1.8 h on 32 vCPUs (AMD EPYC).", "r²SCAN single point with band energies, 2 runs (20 atoms, 256 k-points, bands at 146 k-points, spin-polarised): 11 to 13 min each on 16 vCPUs (AMD EPYC).", "Together these used 176 vCPU-hours."]}}